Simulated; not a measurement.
{"formula": "HgCdO2", "space_group": "R-3m", "property": "Seebeck coefficient against doping and temperature", "of": {"carriers": "electrons"}, "method": {"name": "Boltzmann equation at a constant relaxation time, on HSE06's bands with spin–orbit coupling, as our own script fitted them to its levels and r²SCAN's", "program": "The DFT code and BoltzTraP2 26.3.1", "known_error": "In our tests on 16 doped crystals with gaps under 1 eV in r²SCAN, it missed 66 measured coefficients by 20 μV/K in the median, and nine in ten by under 70."}, "notes": ["BoltzTraP2 interpolated the bands from 328 k-points that symmetry leaves distinct, and misses further points near the edges by about 1 meV.", "Each mass is that of one parabolic band with as many electrons and the same conductivity or Seebeck coefficient.", "The values without an axis are for grains of all orientations side by side.", "While one sign of carrier conducts, the coefficient depends on how the relaxation time changes with energy, and not on its length. The second set of values has scattering in proportion to the density of states, which in doped crystals missed measurements by more, nearly always falling short, and sometimes had the wrong sign.", "The highest power factor is sought among the dopings of 10¹⁷ to 10²¹ per cm³ that give the coefficient the carriers' own sign, and leave the Fermi level within 0.5 eV of the gap.", "Doping only moves the Fermi level in the static crystal's bands, which is crude at 10²¹ per cm³. Phonon drag and polarons are left out, and whether the crystal can be so doped or so heated isn't calculated.", "The remaining notes are on the crystal's structure and ground state.", "The gap of an oxide of Zn, Cd, In or tetravalent Sn in r²SCAN is often half the real one."], "caution": "Some of these results are doubtful; see the notes after them.", "structure": {"cell": {"a": 3.49, "c": 18.682}, "sites": [["Hg", "3a", 0, 0, 0], ["Cd", "3b", 0, 0, 0.5], ["O", "6c", 0, 0, 0.1057]], "relaxed_in": "r²SCAN", "starting_structure": "a calculated one from the Materials Project"}, "values": {"net_doping_per_cm3": [1e+18, 1e+19, 1e+20, 1e+21], "seebeck_coefficient_microvolt_per_K": {"300 K": [-367, -180, -53, null], "600 K": [-457, -263, -100, null], "900 K": [-511, -315, -139, null]}, "seebeck_coefficient_with_scattering_by_density_of_states_microvolt_per_K": {"300 K": [-318, -139, -32, null], "600 K": [-407, -216, -65, null], "900 K": [-460, -265, -96, null]}, "seebeck_coefficient_by_axis_microvolt_per_K": {"a": {"300 K": [-366, -179, -52, null], "600 K": [-456, -262, -99, null], "900 K": [-510, -314, -136, null]}, "c": {"300 K": [-368, -181, -54, null], "600 K": [-459, -265, -102, null], "900 K": [-513, -317, -141, null]}}, "conductivity_over_relaxation_time_1e18_per_ohm_m_s": {"300 K": [0.078, 0.77, 7.2, null], "600 K": [0.075, 0.75, 7.1, null], "900 K": [0.073, 0.72, 6.9, null]}, "conductivity_over_relaxation_time_by_axis_1e18_per_ohm_m_s": {"a": {"300 K": [0.06, 0.6, 5.5, null], "600 K": [0.058, 0.58, 5.4, null], "900 K": [0.056, 0.55, 5.3, null]}, "c": {"300 K": [0.11, 1.1, 11, null], "600 K": [0.11, 1.1, 10, null], "900 K": [0.11, 1.1, 10, null]}}, "fermi_level_above_the_conduction_band_bottom_eV": {"300 K": [-0.04, 0.03, 0.2, null], "600 K": [-0.15, -0.02, 0.19, null], "900 K": [-0.27, -0.08, 0.17, null]}, "conductivity_mass_in_electron_masses": {"300 K": [0.36, 0.37, 0.39, null], "600 K": [0.38, 0.38, 0.4, null], "900 K": [0.39, 0.39, 0.41, null]}, "seebeck_mass_in_electron_masses": {"300 K": [0.37, 0.37, 0.39, null], "600 K": [0.38, 0.38, 0.39, null], "900 K": [0.38, 0.38, 0.39, null]}, "highest_power_factor_over_relaxation_time_1e10_W_per_m_K2_s": {"300 K": 2.6, "600 K": 7.4, "900 K": 13}, "doping_at_that_power_factor_per_cm3": {"300 K": 2e+19, "600 K": 6e+19, "900 K": 1e+20}, "seebeck_coefficient_at_that_power_factor_microvolt_per_K": {"300 K": -132, "600 K": -132, "900 K": -134}, "gap_of_these_bands_eV": 1.96}, "ground_state": {"method": "r²SCAN", "program": "dft", "energy_above_hull_meV_per_atom": 0, "magnetic_order": "none"}, "notes_on_the_results": {"notes": ["The bands are r²SCAN's, corrected by a fit to HSE06's own levels at 64 k-points. Near the edges the fit misses a point that is left out of it by about 1 meV, on average.", "The bands have a gap of 1.96 eV, against a gap of 0.95 eV in r²SCAN with spin–orbit coupling.", "Within 0.3 eV of their bottom, the conduction bands have minima at Γ (one valley).", "A null Seebeck coefficient at one doping is where the Fermi level would lie over 0.5 eV beyond the gap, which wasn't calculated."]}, "run_times": {"this_property": ["r²SCAN+SOC single point with band energies, 4 runs (4 atoms, 338 k-points): from 11 s (bands at 16 k-points) to 16 s (bands at 66 k-points) on 4 vCPUs (AMD EPYC), summing to 52 s.", "r²SCAN+SOC single point with band energies (4 atoms, 338 k-points, bands at 197 k-points): 10 s on 16 vCPUs (AMD EPYC).", "Gaussian-process model of a hybrid's correction to the bands, 3 runs: 1 to 2 s each on 4 vCPUs (AMD EPYC), summing to 4 s.", "HSE06+SOC single point with band energies, 2 runs (4 atoms, 108 k-points, light settings): 39 s (bands at 28 k-points) and 40 s (bands at 20 k-points) on 16 vCPUs (AMD EPYC).", "BoltzTraP2, band interpolation and Boltzmann transport (4 atoms, 5 bands, 328 irreducible k-points): 7 s on 4 vCPUs (AMD EPYC).", "BoltzTraP2, band interpolation and search for valleys (4 atoms, 5 bands, 328 irreducible k-points): 5 s on 4 vCPUs (AMD EPYC).", "Together these used 28 vCPU-minutes."]}}